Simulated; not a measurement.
{"formula": "LaReCdH6", "space_group": "F-43m", "property": "relaxed structure and formation energy", "method": {"name": "r²SCAN", "program": "dft", "known_error": "On compounds other than oxides and halides in our tests, it missed measured formation enthalpies by 0.06 eV per atom and volumes by 1.6% on average. Its competing phases and elements may have used any of our builds. Put on one zero, their energies agreed within 0.13 meV per atom in nine of ten, but about one magnetic run in fifty ended in another state."}, "notes": ["A learned potential took the relaxation's first steps, and DFT finished it. No distortion of lower symmetry was looked for, except any that an order of spins or orbitals brings, so the crystal may be unstable against one.", "The values with spin–orbit coupling rest on a further run, with no atom moved. All the others leave it out.", "The hull is built from a list of measured and predicted phases of these elements, in the same method. Most of those were relaxed by a learned potential and then loosely by DFT, which in a few left the potential's cell as it was.", "In our tests the cohesive energies of 22 transition metals missed by 0.4 eV per atom on average, and a compound carries its elements' errors in proportion.", "The formation energy leaves out zero-point energy, which matters with so much hydrogen.", "Our list of phases has no other structure of this formula, so none was compared.", "The gap in r²SCAN is typically 20 to 30% too narrow, by our tests.", "With spin–orbit coupling a gap in r²SCAN is usually too narrow, so it needn't be nearer the real one than the gap without."], "values": {"formation_energy_eV_per_atom": -0.337, "energy_above_hull_meV_per_atom": 0, "cohesive_energy_eV_per_atom": 3.29, "band_gap_eV": 2.02, "gap_is_direct": false, "least_direct_gap_eV": 2.35, "density_g_per_cm3": 7.7, "volume_Å3_per_atom": 10.63, "magnetic_order": "none", "formation_energy_with_spin_orbit_eV_per_atom": -0.328, "band_gap_with_spin_orbit_eV": 1.85, "least_direct_gap_with_spin_orbit_eV": 2.18, "dimensions_of_bonding": 3, "is_polar": false, "nearest_neighbours_Å": {"Re–H": 1.76, "Cd–H": 2.57, "La–H": 2.57}, "neighbours": {"La": "12 H at 2.57 Å and 4 Re at 3.14 Å [LaH₁₂ cuboctahedron]", "Re": "6 H at 1.76 Å, 4 La at 3.14 Å and 4 Cd at 3.14 Å [ReH₆ octahedron]", "Cd": "12 H at 2.57 Å and 4 Re at 3.14 Å [CdH₁₂ cuboctahedron]", "H": "1 Re at 1.76 Å, 2 La at 2.57 Å and 2 Cd at 2.57 Å"}, "shortest_distances_of_other_pairs_Å": {"La–Cd": 3.63}, "lowest_mixture_of_other_formulas": [{"formula": "LaReH9", "space_group": "P-6m2", "share_of_atoms": 0.611, "formation_energy_eV_per_atom": -0.271, "structure_is_from": "our own calculations"}, {"formula": "LaH3", "space_group": "P6_3cm", "share_of_atoms": 0.222, "formation_energy_eV_per_atom": -0.683, "structure_is_by_analogy": true}, {"formula": "Cd", "share_of_atoms": 0.111}, {"formula": "Re", "share_of_atoms": 0.056}], "energy_above_that_mixture_meV_per_atom": -19}, "structure": {"cell": {"a": 7.26}, "sites": [["La", "4a", 0, 0, 0], ["Re", "4c", 0.25, 0.25, 0.25], ["Cd", "4b", 0.5, 0.5, 0.5], ["H", "24g", 0.0082, 0.25, 0.25]], "relaxed_in": "r²SCAN", "before_relaxation": {"source": "a calculated one, made by putting other elements into a structure from the Materials Project or the Crystallography Open Database and relaxing it with the learned potential PET-OMat", "space_group": "F-43m", "cell": {"a": 7.297}, "sites": [["La", "4a", 0, 0, 0], ["Re", "4c", 0.25, 0.25, 0.25], ["Cd", "4b", 0.5, 0.5, 0.5], ["H", "24g", 0.0073, 0.25, 0.25]]}}, "notes_on_the_results": {"notes": ["Through its 12 H, La shares faces with 4 Re and 6 Cd, and corners with 12 La. Through its 6 H, Re shares faces with 4 La and 4 Cd. Through its 12 H, Cd shares faces with 6 La and 4 Re, and corners with 12 Cd.", "The formation energy is relative to double hcp La, hcp Re, hcp Cd and H₂ molecules.", "No moments survive from a start with parallel spins.", "The band gap is indirect, from W to L. The least direct gap lies at a point near k = (0.67, 0.42, 0.42). Here k is in the reciprocal axes of the conventional cell."]}, "run_times": {"relaxation_and_ground_state": ["r²SCAN single point, 3 runs (9 atoms): from 6 s (4×4×4 k-mesh) to 8 s (432 k-points) on 4 vCPUs (Intel Xeon), summing to 22 s.", "r²SCAN relaxation (9 atoms, 5×5×5 k-mesh, 5 steps): 8 s on 4 vCPUs (Intel Xeon).", "r²SCAN single point with band energies, 2 runs (9 atoms, 5×5×5 k-mesh): 4 s (bands at 31 k-points) and 7 s (bands at 17 k-points) on 4 vCPUs (Intel Xeon).", "r²SCAN+SOC single point with band energies (9 atoms, 4×4×4 k-mesh, bands at 11 k-points): 12 s on 4 vCPUs (Intel Xeon).", "r²SCAN+SOC single point with band energies (9 atoms, 4×4×4 k-mesh, with a search for the band edges over many further k-points): 5 s on 16 vCPUs (Intel Xeon).", "Together these used 4.9 vCPU-minutes."]}}